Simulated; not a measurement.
{"formula": "Ni3Cu2Ga2", "space_group": "C2/m", "property": "plasma frequency and Fermi velocity", "method": {"name": "r²SCAN", "program": "The DFT code and BoltzTraP2 26.3.1", "known_error": "In our tests on 28 metals, its plasma frequencies missed the measured ones by 13% in the median and were mostly too high, most of all in the magnets Fe and FeSn, at 1.7 and 2.6 times the measured."}, "notes": ["BoltzTraP2 interpolated the bands from 770 irreducible k-points. The sums over the Fermi surface are at 300 K, without spin–orbit coupling. The plasma frequency is Drude's, unscreened. All electrons are taken to have one mean free path λ, which isn't calculated. Correlations that make electrons heavier are left out."], "structure": {"cell": {"a": 7.668, "b": 3.668, "c": 5.923, "beta": 100.9}, "sites": [["Ni", "2a", 0, 0, 0], ["Ni", "4i", 0.2811, 0, 0.8504], ["Cu", "4i", 0.1407, 0, 0.42], ["Ga", "4i", 0.4224, 0, 0.2564]], "relaxed_in": "r²SCAN", "starting_structure": "a calculated one from the Alexandria database"}, "values": {"plasma_frequency_eV": 5.71, "rms_fermi_velocity_1e5_m_per_s": 5.48, "resistivity_times_mean_free_path_1e-16_ohm_m2": 8.61, "lowest_plasma_frequency_eV": 4.85, "highest_plasma_frequency_eV": 6.39, "resistivity_times_mean_free_path_along_best_axis_1e-16_ohm_m2": 6.93, "resistivity_times_mean_free_path_along_worst_axis_1e-16_ohm_m2": 11.8}, "ground_state": {"method": "r²SCAN", "program": "dft", "energy_above_hull_meV_per_atom": 69, "magnetic_order": "none"}, "notes_on_the_results": {"notes": ["The plasma frequency is 6.39 eV at 8° from the normal to the bc plane, 5.78 along b and 4.85 at 8° from c, with a root mean square of 5.71. On their own k-mesh, these sums have 0.49 states per eV and atom at the Fermi level.", "The resistivity times λ is 6.93 × 10⁻¹⁶ Ω m² at 5° from the normal to the bc plane, 8.38 along b and 11.8 at 5° from c, with a harmonic mean of 8.61."]}, "run_times": {"this_property": ["r²SCAN single point with band energies, 3 runs (7 atoms, 576 k-points): from 11 s (bands at 262 k-points) to 17 s (bands at 770 k-points) on 16 vCPUs (AMD EPYC), summing to 40 s.", "BoltzTraP2, band interpolation and Boltzmann transport, 2 runs (7 atoms): 11 s (4 bands, 262 irreducible k-points) and 12 s (5 bands, 770 irreducible k-points) on 4 vCPUs (Intel Xeon).", "Together these used 12 vCPU-minutes."]}}